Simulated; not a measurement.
{"formula": "MgSn4", "space_group": "I4/mmm", "property": "optical response and colour of a metal", "method": {"name": "r²SCAN", "program": "dft", "known_error": "In our tests on 21 metals, its reflectance near 633 nm missed the measured one by 4 percentage points in the median, but by 19 to 28 in copper, TiN and AuAl₂, and in an earlier test by 38 in VN."}, "notes": ["The spectrum is that of independent particles, without local fields or spin–orbit coupling. The free electrons' damping isn't calculated, but taken as 0.1 eV. The transitions between bands are smeared by 0.1 eV, and their lifetimes, which would smooth peaks and dips, are left out.", "A reflectance is a flat surface's at normal incidence, and the colour is that of its mirror reflection in daylight. They and ε are means over polarisations. The film is free-standing and has that mean ε, and the sunlight is AM1.5G. The sphere is far smaller than the wavelength, and a value for a range is a mean over photon energy. The dip is the lowest clear local minimum from 390 to 750 nm, and its place is only rough.", "The lowest plasmon is taken as the first energy at which ε₁ rises through zero with an ε₂ under 2, or under 5 if that zero is sharp. The strongest peak of energy loss can lie far higher. Over 8 eV ε₁ often grazes zero, so the plasmon can be many eV wide, and another zero could have counted. Its energy hasn't been tested against measurement.", "The remaining notes are on the crystal's structure and ground state.", "r²SCAN puts grey tin, the reference for Sn, about 0.1 eV per atom too far below white tin, the metal (against the real difference in Mehl et al., arXiv:2010.07168). So a metal's formation energy can be about 0.1 eV too high for each Sn atom, as our fit to measured intermetallics also finds, with a wide scatter. That changes its energy above the hull only where elemental Sn is a competing phase."], "values": {"unscreened_plasma_energy_of_free_electrons_eV": 5.56, "least_unscreened_plasma_energy_over_polarisations_eV": 3.13, "polarisation_of_plasmon_and_onset": "along c", "lowest_plasmon_eV": 12.77, "interband_onset_eV": null, "reflectance_percent": {"450 nm": 57, "550 nm": 65, "633 nm": 60, "650 nm": 60}, "permittivity_at_633_nm": {"ε1": 3.8, "ε2": 19}, "dip_in_reflectance": {"wavelength_nm": 440, "reflectance_percent": 56}, "interband_ε2": {"0.5 eV": 22, "0.75 eV": 21, "1 eV": 20, "1.25 eV": 26, "1.5 eV": 24, "2 eV": 19, "3 eV": 19, "5 eV": 4.3}, "colour_CIELAB": {"L*": 84, "a*": -6, "b*": 3, "C*": 7}, "sunlight_absorbed_by_an_opaque_piece_percent": 38, "daylight_through_a_10_nm_film_percent": 17, "width_of_hyperbolic_range_eV": 0.1, "absorption_of_a_small_sphere_in_water_um2_per_um3": {"400 to 700 nm": 11, "700 to 1350 nm": 3.0}, "mean_interband_ε2_from_800_to_2500_nm": 23}, "structure": {"cell": {"a": 7.088, "c": 5.828}, "sites": [["Mg", "2a", 0, 0, 0], ["Sn", "8h", 0.2955, 0.2955, 0]], "relaxed_in": "r²SCAN", "starting_structure": "a calculated one from the Alexandria database"}, "ground_state": {"method": "r²SCAN", "program": "dft", "energy_above_hull_meV_per_atom": 131, "magnetic_order": "none"}, "notes_on_the_results": {"notes": ["The free electrons' plasma energy is 5.56 eV (3.1 across c and 8.5 along c). The plasmon is given for light polarised along c, where the crystal conducts best. With the transitions between bands, the lowest plasmon lies at 12.77 eV, where that polarisation's ε₁ rises through zero and ε₂, with the free electrons' part, is 0.17.", "Up to 8 eV, the mean ε₂ of the transitions between bands has local peaks of 26 at 1.4 eV and 31 at 2.3 eV. For light polarised along c, the ε₂ of the transitions between bands is already over 1 at 0.3 eV, the lowest energy that is looked at, so no onset is given. A clear window, in which it stays under 1 just above the plasmon, is looked for only where the plasmon lies under 5 eV.", "At 633 nm, by axis, ε is 16 + 22i across c and −20 + 15i along c. Depending on the polarisation, it reflects 50% across c and 78% along c, a contrast of 28 points.", "Between 0.5 and 5 eV, a small sphere of it in water absorbs with its most prominent peak at 2.72 eV, where its cross-section for each volume is 19 μm² per μm³ and ε is −5.8 + 9.3i for the polarisation that absorbs most. By 5 eV that cross-section has risen further, to 85. The sphere's plasmon needs ε₁ near −3.5 and a small ε₂.", "From 0.98 eV to 1.08 eV the crystal is hyperbolic: ε₁ is negative for one polarisation and positive for another, and in both larger in size than ε₂. The loss matters least at 1.03 eV, where ε is 15 + 13i across c and −48 + 42i along c. Its lower end is set by the positive ε₁, and just beyond it ε is 13 + 13i across c. Its upper end is set by the negative ε₁, and just beyond it ε is −42 + 42i along c."]}, "run_times": {"this_property": ["r²SCAN single point with independent-particle optics (5 atoms, 432 k-points, 108-point k-mesh for the optics, 75 bands, k·p interpolation between the k-points): 53 s on 4 vCPUs (Intel Xeon)."]}}